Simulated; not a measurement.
{"formula": "Li4FePo3O12", "space_group": "P2", "property": "Bader charges", "method": {"name": "r²SCAN, with Bader's analysis of the density", "program": "our DFT code", "known_error": "In our tests on over 100 crystals, our DFT code's and VASP's mean charges of an element differed by 0.01 e in the median, and by about 0.3 e at most, in perchlorates, where our DFT code's match a calculation with all the electrons."}, "notes": ["Sites are numbered by element in the order of the structure's list, and are given only where an element's atoms differ by 0.05 e or more.", "A Bader charge is not an oxidation state: in a salt it's usually smaller, and in an alloy it also counts how the atoms share the space.", "Our own script averages the atoms' charges, and gives any maximum of the density on a bond between two like atoms of a non-metal or metalloid to those atoms.", "The values leave out spin–orbit coupling.", "The remaining notes are on the crystal's structure and ground state.", "Nearly all the compounds of Po from which the hull is built are copies of like elements' compounds, so a missing competing phase is likelier than usual.", "The ground state leaves out spin–orbit coupling, which may narrow or close its gap.", "Without spin–orbit coupling, the gap in r²SCAN of a compound of Pb, Bi or Po can be far wider than the real one, as it is in PbTe and Bi₂Te₃.", "r²SCAN can choose the wrong magnetic order, or give one to a crystal that really has none."], "caution": "The crystal's structure or ground state is in some doubt; see the notes after the results.", "values": {"mean_charges_e": {"Li": 0.91, "Fe": 1.89, "Po": 2.86, "O": -1.18}, "charges_of_unlike_sites_e": {"Po1": 2.99, "Po2": 2.93, "Po3": 2.67, "O1": -1.21, "O2": -1.22, "O3": -1.17, "O4": -1.17, "O5": -1.16, "O6": -1.13}, "mean_basin_volumes_Å3": {"Li": 3.3, "Fe": 7.7, "Po": 12.8, "O": 14.9}}, "structure": {"cell": {"a": 5.035, "b": 8.867, "c": 5.319, "beta": 92.14}, "sites": [["Li", "1a", 0, 0, 0], ["Li", "1b", 0, 0.4106, 0.5], ["Li", "1c", 0.5, 0.8484, 0], ["Li", "1d", 0.5, 0.5273, 0.5], ["Fe", "1a", 0, 0.606, 0], ["Po", "1b", 0, 0.7802, 0.5], ["Po", "1c", 0.5, 0.3163, 0], ["Po", "1d", 0.5, 0.1005, 0.5], ["O", "2e", 0.2033, 0.7836, 0.1818], ["O", "2e", 0.2067, 0.6135, 0.6854], ["O", "2e", 0.2405, 0.9426, 0.6795], ["O", "2e", 0.2533, 0.4631, 0.164], ["O", "2e", 0.2844, 0.2849, 0.6663], ["O", "2e", 0.2813, 0.1357, 0.1572]], "relaxed_in": "r²SCAN", "starting_structure": "a guess, made by putting other elements into another crystal's structure, with its cell estimated from like compounds, by learned potentials and a fit to DFT's volumes"}, "ground_state": {"method": "r²SCAN", "program": "our DFT code", "energy_above_hull_meV_per_atom": 122, "magnetic_order": "antiferromagnetic"}, "notes_on_the_results": {"notes": ["The remaining notes are on the crystal's structure and ground state.", "Another structure of this formula, one built by analogy with a form of Li₄FeTe₃O₁₂, in space group P1, lies 13 meV per atom below the crystal.", "A further run with spin–orbit coupling ended with markedly other moments than the ground state's, which may or may not be the coupling's doing."]}, "run_times": {"this_property": ["Our DFT code, r²SCAN single point with Bader charges (40 atoms, 200 k-points, spin-polarised): 4.1 min on 16 vCPUs (Intel Xeon)."]}}